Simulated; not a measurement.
{"formula": "BaRu3O12", "space_group": "R3c", "property": "magnetic moments under pressure", "method": {"name": "r²SCAN, from cells of slightly less and more volume with the shape and atoms relaxed, at 0 K", "program": "dft", "known_error": "In our tests of r²SCAN on three strongly magnetic metals, the net moment's fall with pressure was within 12% of the measured one in two of them, but three times too small in YFe₂, and in 29 crystals whose d ln m/d ln V was 1 or more, another meta-GGA found no magnetic order in half, and typically differed by a factor of two in the rest."}, "notes": ["The remaining notes are on the crystal's structure and ground state.", "Without a U, r²SCAN can turn an insulating oxide or halide with moments into a metal.", "r²SCAN can give a metal moments that are too large, or that the real one lacks, and can choose the wrong order."], "caution": "Some of these results are doubtful; see the notes after them.", "values": {"log_moment_slope_with_log_volume": 0.05, "hydrostatic_bulk_modulus_GPa": 10.9}, "structure": {"cell": {"a": 8.869, "c": 31.232}, "sites": [["Ba", "6a", 0, 0, 0], ["Ru", "18b", 0.01, 0.318, 0.1051], ["O", "18b", 0.0273, 0.4727, 0.8175], ["O", "18b", 0.0686, 0.2346, 0.0629], ["O", "18b", 0.0915, 0.5375, 0.0978], ["O", "18b", 0.093, 0.5397, 0.4468]], "relaxed_in": "r²SCAN", "starting_structure": "a calculated one from the Alexandria database"}, "ground_state": {"method": "r²SCAN", "program": "dft", "energy_above_hull_meV_per_atom": 123, "magnetic_order": "ferromagnetic", "kind_of_order_is_decided_in_this_method": false}, "notes_on_the_results": {"notes": ["With 2% less and more volume (steps of 0.02 in ln V), and the shape and atoms relaxed, in the same magnetic order, the pressure changes by +0.24 and −0.20 GPa, which is a bulk modulus of 10.9 GPa. Each 1% of volume changes a by 0.44% and c by 0.13%.", "The integral of the spin density's size, which is 0.14 μB per atom, changes by −0.10% when squeezed and by +0.10% when stretched, so d ln m/d ln V is 0.05. The net moment doesn't change.", "Its elastic constants didn't settle whether the structure is mechanically stable, and these results are for it with its symmetry kept.", "The remaining notes are on the crystal's structure and ground state.", "The magnetic order is undecided, since the lowest states are too close to rank with confidence.", "The ground state's Fermi level lies about 0.1 eV above a gap of about 2.6 eV, with 4 electrons between them for every 32 atoms."]}, "run_times": {"this_property": ["r²SCAN relaxation in a fixed cell, 7 runs (32 atoms, 196 k-points, spin-polarised): from 2.9 min (3 steps) to 6.7 min (7 steps) on 16 vCPUs (AMD EPYC), summing to 31 min."]}}